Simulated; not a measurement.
{"formula": "Fe6RhPt", "space_group": "P4/mmm", "property": "orbital make-up of the electronic states", "method": {"name": "r²SCAN, with Löwdin's projections of the states", "program": "our DFT code", "known_error": "In our tests on 61 crystals, our DFT code and VASP agreed within 0.05 eV on a centre and 1 point on a share nine times in ten, but another choice of orbitals often changes a share by 10 to 60% of itself, and typically moves a centre by 0.1 eV, or by 0.3 for an early metal's d and 0.7 for a metal's p."}, "notes": ["Our DFT code projects the states on free atoms' orbitals, made orthogonal by Löwdin's method, and our own script averages over energy, so counts and shares are approximate.", "A shell's centre is the mean energy of the middle 80% of its filled states, over all its element's atoms, and its marks are the means around their 10% and 90% points. Its count includes its share of the bonds, so a formally empty shell has one too.", "Energies are from the Fermi level, and states are counted down to −12 eV. A shell may have gaps between its marks, so its centre is a mean and needn't be a level. Weight in a distant band can pull a mark far out, and the centre too.", "Densities of states are of both spins, and are converged to about 5%, except beside narrow peaks and in dips. Those at the Fermi level are averaged over about 0.1 eV, so beside a steep edge they take in its tail.", "The rest of the states lies in shells that aren't named, such as most elements' outer s, or in no orbital, as between the atoms. Most metals' empty p shells aren't projected on, so their neighbours' counts and shares take in part of that weight.", "These states are calculated without spin–orbit coupling, which would split Pt 5d.", "The remaining notes are on the crystal's structure and ground state.", "r²SCAN puts the magnetic metals Cr, Fe and Co too low in energy beside many of their compounds, so one that has been made can seem unstable, most of all where that element is among its competing phases.", "The magnetic orders were compared without spin–orbit coupling, which is strong on Rh, and can change which is lowest.", "r²SCAN can give a metal moments that are too large, or that the real one lacks, and can choose the wrong order."], "caution": "The crystal's structure or ground state is in some doubt; see the notes after the results.", "structure": {"cell": {"a": 4.186, "c": 5.846}, "sites": [["Fe", "1a", 0, 0, 0], ["Fe", "1b", 0, 0, 0.5], ["Fe", "4i", 0, 0.5, 0.246], ["Rh", "1c", 0.5, 0.5, 0], ["Pt", "1d", 0.5, 0.5, 0.5]], "relaxed_in": "r²SCAN", "starting_structure": "a guess, made by putting other elements into another crystal's structure, and relaxing or resizing it with learned potentials"}, "values": {"filled_shells": {"Fe 3d": {"electrons_per_atom": 6.7, "centre_eV": -2.98, "lower_mark_eV": -5.2, "upper_mark_eV": -1.0}, "Rh 4d": {"electrons_per_atom": 8.4, "centre_eV": -3.46, "lower_mark_eV": -5.7, "upper_mark_eV": -1.5}, "Pt 5d": {"electrons_per_atom": 9.0, "centre_eV": -4.6, "lower_mark_eV": -6.2, "upper_mark_eV": -2.2}}, "states_at_the_fermi_level_per_eV_per_atom": 0.47, "mean_states_per_eV_per_atom_in_ranges_from_the_fermi_level": {"−1.5 to 0 eV": 0.82, "−0.3 to 0 eV": 0.39, "0 to 0.3 eV": 0.49, "0 to 1.5 eV": 0.84}, "shares_at_the_fermi_level_percent": {"Fe 3d": 69, "Pt 5d": 6, "Rh 4d": 6, "the rest": 19}, "states_at_the_fermi_level_per_eV_per_atom_of_its_element": {"Fe 3d": 0.43, "Rh 4d": 0.23, "Pt 5d": 0.23}}, "ground_state": {"method": "r²SCAN", "program": "our DFT code", "energy_above_hull_meV_per_atom": 19, "magnetic_order": "ferromagnetic"}, "notes_on_the_results": {"notes": ["Within 1.5 eV of the Fermi level the density of states, per eV and atom and averaged over about 0.1 eV, is highest (1.37) at the lower end of that range. Within 1.5 eV of the Fermi level it is lowest (0.34) at −0.25 eV.", "The remaining notes are on the crystal's structure and ground state.", "The crystal's relaxation moved far from the starting structure."]}, "run_times": {"this_property": ["Our DFT code, r²SCAN single point with density of states (8 atoms, 486 k-points, 2,816-point k-mesh for the density of states, spin-polarised): 30 s on 16 vCPUs (AMD EPYC)."]}}